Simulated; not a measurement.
{"series": "O in place of the X (X is the site's own atom), at the dangling bond that H166 leaves in a stack of Al₂O₃ on Al₀.₂₅Ga₀.₇₅N(0001), and in stacks of the same bonding, by the channel's share of Al", "what_changes": "the channel's share of Al", "about": "These values are gathered from the members' own records, and the series may have further members that aren't given here. A pair of members is compared in the methods that have both. The methods disagree on it if two put it in opposite orders, each by more than any stated margin, and it's otherwise too close to tell if one is within that margin. Signs are counted likewise. A percentage is null where the mean size is within the margin. Agreement between methods doesn't show that they're right.", "quantities": [{"quantity": "the energy that passivation takes up, in eV, with atoms exchanged with their elements and the Fermi level at mid-gap in the material that each member names", "methods_and_checks": [{"for": ["0%: a dangling bond on N, backed by three Ga, with GaN"], "about": "Plane-wave PAW DFT, with waves that fade out about a cutoff of 510 eV and end at 561, the one k-point (¼, ¼, ¼) and 0.01 eV of Gaussian smearing. The meta-GGA r²SCAN and the screened hybrid HSE06 each relaxed all the atoms, at a fixed lattice. The learned potential PET-MAD proposed the forms. Each defect is in its lowest held charge, and a group such as OH is whole unless a note says otherwise. A layer's band edges are calculated apart, in the same functional on a k-mesh, and lined up by the potential at its inner atoms. They are the bulk material's, and lack a thin layer's confinement, though a monolayer's are those of the lone sheet. A crystal's have r²SCAN's shift from spin–orbit coupling, which nothing else has, and a glass's lie in the tails of its bands. Against 10 measured activation energies of H₂'s reaction with dangling bonds and of the H's loss, with zero-point terms, HSE06 was 0.35 eV off on average (16% of their size). That missed our marks, but beat predicting no change between like cases. The others' mean misses were: HISS 0.36 eV (17%), r²SCAN 0.39 eV (18%). At the Si and Ge of a channel, its barriers counted from H₂ in the gas were on average 0.33 eV too low (21%), and its energies to free an H atom 0.48 eV too high (18%). Some of the measured barriers count from H₂ dissolved in the oxide, which could move that first error by 0.1 eV (6%) either way. Those are all in Si, SiGe, SiC or SiO₂, and no other material's, passivant's or step's energy was checked. r²SCAN's anharmonic X–H stretches were on average 2.6% from 12 measured ones, some of them on free surfaces. That failed our check, as it did no better between like cases than predicting no change. Against 10 measured levels of dangling bonds at Si and SiC under SiO₂, HSE06 was 0.58 eV off on average (28% of the gap). That failed our check, as it did no better between like cases than predicting no change. On Si its +1/0 levels were on average 0.31 eV too low (28%), and its 0/−1 levels 0.13 eV too high (12%). On SiC those of a C adatom over a second-layer C, which may not be the measured centre, were 2.01 eV too high (62%). On the hollow site, which was tried afterwards, its +1/0 level was 0.43 eV too low (13%), and its 0/−1 level 0.92 eV too high (28%). Against 46 measured levels of main-group defects in bulk crystals, placed in the middle of such stacks' channels, HSE06 gave a value for 43, and was 0.13 eV off on average (7% of the gap). That missed our marks, but beat predicting no change between like cases. Against 24 measured levels of transition metals placed likewise, HSE06 was 0.18 eV off on average (13% of the gap). That passed our check. Against 9 measured levels in insulators, which are less surely assigned, HSE06 gave a value for 7, and was 0.54 eV off on average (8% of the insulator's calculated gap), mostly too low. That missed our marks, but beat predicting no change between like cases. Against 36 measured valence offsets at insulators, HSE06 was 0.73 eV off on average (36% of their size), mostly too low. That missed our marks, but beat predicting no change between like cases. HSE06's isotropic hyperfine couplings were a median of 22% from 9 measured ones. That missed our marks, but beat predicting no change between like cases. For Al₂O₃ on GaN(0001), the HSE06 barrier for holes from GaN into amorphous Al₂O₃, at its (0001) face, is 0.65 eV (60%) under the median of 5 laboratories' measurements, which span 1.4 eV. For Al₂O₃ on GaN(0001), the HSE06 barrier for holes from GaN into amorphous Al₂O₃, at its (000-1) face, is 0.56 eV (28%) under one laboratory's measurement. For Al₂O₃ on GaN(0001), the HSE06 barrier for electrons from GaN into amorphous Al₂O₃, at its (0001) face, is 0.40 eV (18%) under one laboratory's measurement. On Al₂O₃ on GaN(0001): The disorder of so small a cell leaves a built-in field of about 0.9 V/nm in the film, in HSE06, which shifts its levels with depth. The Al₂O₃ has partly ordered, following the crystal, with its O in five planes, so it is no true glass, though its band edges are taken as the glass's."}, {"for": ["25%: a dangling bond on N, backed by three Ga, with Al₀.₂₅Ga₀.₇₅N"], "about": "Plane-wave PAW DFT, with waves that fade out about a cutoff of 510 eV and end at 561, the one k-point (¼, ¼, ¼) and 0.01 eV of Gaussian smearing. The meta-GGA r²SCAN and the screened hybrid HSE06 each relaxed all the atoms, at a fixed lattice. The learned potential PET-MAD proposed the forms. Each defect is in its lowest held charge, and a group such as OH is whole unless a note says otherwise. A layer's band edges are calculated apart, in the same functional on a k-mesh, and lined up by the potential at its inner atoms. They are the bulk material's, and lack a thin layer's confinement, though a monolayer's are those of the lone sheet. A crystal's have r²SCAN's shift from spin–orbit coupling, which nothing else has, and a glass's lie in the tails of its bands. Against 10 measured activation energies of H₂'s reaction with dangling bonds and of the H's loss, with zero-point terms, HSE06 was 0.35 eV off on average (16% of their size). That missed our marks, but beat predicting no change between like cases. The others' mean misses were: HISS 0.36 eV (17%), r²SCAN 0.39 eV (18%). At the Si and Ge of a channel, its barriers counted from H₂ in the gas were on average 0.33 eV too low (21%), and its energies to free an H atom 0.48 eV too high (18%). Some of the measured barriers count from H₂ dissolved in the oxide, which could move that first error by 0.1 eV (6%) either way. Those are all in Si, SiGe, SiC or SiO₂, and no other material's, passivant's or step's energy was checked. r²SCAN's anharmonic X–H stretches were on average 2.6% from 12 measured ones, some of them on free surfaces. That failed our check, as it did no better between like cases than predicting no change. Against 10 measured levels of dangling bonds at Si and SiC under SiO₂, HSE06 was 0.58 eV off on average (28% of the gap). That failed our check, as it did no better between like cases than predicting no change. On Si its +1/0 levels were on average 0.31 eV too low (28%), and its 0/−1 levels 0.13 eV too high (12%). On SiC those of a C adatom over a second-layer C, which may not be the measured centre, were 2.01 eV too high (62%). On the hollow site, which was tried afterwards, its +1/0 level was 0.43 eV too low (13%), and its 0/−1 level 0.92 eV too high (28%). Against 46 measured levels of main-group defects in bulk crystals, placed in the middle of such stacks' channels, HSE06 gave a value for 43, and was 0.13 eV off on average (7% of the gap). That missed our marks, but beat predicting no change between like cases. Against 24 measured levels of transition metals placed likewise, HSE06 was 0.18 eV off on average (13% of the gap). That passed our check. Against 9 measured levels in insulators, which are less surely assigned, HSE06 gave a value for 7, and was 0.54 eV off on average (8% of the insulator's calculated gap), mostly too low. That missed our marks, but beat predicting no change between like cases. Against 36 measured valence offsets at insulators, HSE06 was 0.73 eV off on average (36% of their size), mostly too low. That missed our marks, but beat predicting no change between like cases. HSE06's isotropic hyperfine couplings were a median of 22% from 9 measured ones. That missed our marks, but beat predicting no change between like cases. For Al₂O₃ on Al₀.₂₅Ga₀.₇₅N(0001), the HSE06 barrier for holes from Al₀.₂₅Ga₀.₇₅N into amorphous Al₂O₃, at its (0001) face, is 0.77 eV (77%) under the median of 2 laboratories' measurements. For Al₂O₃ on Al₀.₂₅Ga₀.₇₅N(0001), the HSE06 barrier for electrons from Al₀.₂₅Ga₀.₇₅N into amorphous Al₂O₃, at its (0001) face, is 0.64 eV (30%) under one laboratory's measurement. On Al₂O₃ on Al₀.₂₅Ga₀.₇₅N(0001): The disorder of so small a cell leaves a built-in field of about 0.6 V/nm in the film, in HSE06, which shifts its levels with depth. The Al₂O₃ has partly ordered, following the crystal, with its O in five planes, so it is no true glass, though its band edges are taken as the glass's."}], "members": [{"member": "0%: a dangling bond on N, backed by three Ga, with GaN", "note": "At mid-gap HSE06 has the charge −1 when bare, and 0 with the passivant.", "HSE06": -4.12, "HISS": -4.19, "r²SCAN": -3.94}, {"member": "25%: a dangling bond on N, backed by three Ga, with Al₀.₂₅Ga₀.₇₅N", "note": "At mid-gap HSE06 has the charge −1 when bare, and 0 with the passivant.", "HSE06": -4.09, "HISS": -4.17, "r²SCAN": -3.9}], "agreement": {"margin": 0.05, "all methods": {"on_each_member's_sign": {"agree": 2, "disagree": 0}, "on_each_pair's_order": {"agree": 0, "disagree": 0, "too_close_to_tell": 1}}, "HISS against HSE06": {"on_each_member's_sign": {"agree": 2, "disagree": 0}, "on_each_pair's_order": {"agree": 0, "disagree": 0, "too_close_to_tell": 1}, "mean_difference": -0.075, "mean_absolute_difference_as_percent_of_the_mean_size": 1.8, "mean_absolute_difference_in_changes_between_members_as_percent_of_their_mean_size": null}, "r²SCAN against HSE06": {"on_each_member's_sign": {"agree": 2, "disagree": 0}, "on_each_pair's_order": {"agree": 0, "disagree": 0, "too_close_to_tell": 1}, "mean_difference": 0.185, "mean_absolute_difference_as_percent_of_the_mean_size": 4.5, "mean_absolute_difference_in_changes_between_members_as_percent_of_their_mean_size": null}}}]}